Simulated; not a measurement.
{"title": "Selective deposition: a molecule's loss from a full layer of BuSH [butanethiol] on bare Cu(111), by H₂O [water]", "notation": "A star marks what is bound to the surface. Where an atom or a bond is called the face's, it may be the layer's.", "scope": "Only a few sorts of loss were searched, and “the by-product” is whatever leaves the layer. The co-reactant has to react within the layer. Any that splits elsewhere on the metal and diffuses in is left out. No other isomer of what leaves was searched.", "series": [{"series": "Selective deposition: a molecule's loss from a layer of BuSH [butanethiol] on each surface, by H₂O [water]", "what_changes": "the surface"}, {"series": "Selective deposition: a molecule's loss from a layer of each inhibitor on bare Cu(111), by H₂O [water]", "what_changes": "the inhibitor"}, {"series": "Selective deposition: a molecule's loss from a layer of BuSH [butanethiol] on bare Cu(111), by each co-reactant", "what_changes": "the co-reactant"}], "method": {"slab": "The slab was cut from the bulk crystal, with 4 atomic layers. The lowest 2 are held at the bulk's places. Its pattern was then repeated in a wider cell. It carries a layer of C₄H₉S from BuSH, held by S–Cu bonds (BuSH → C₄H₉S* + ½ H₂), with 9 in the cell, or 6.1 per nm². Learned potentials proposed that packing, and it's full by our own criterion. For each sort of loss up to three molecules were tried, from the half that the potential finds better held (or the nearest pairs, for a disulfide), and the easiest is given. A weaker one may go sooner, and the last ones later. For this record DFT relaxed all but the 54 held atoms of the slab's 234 (Cu₁₀₈C₃₆H₈₁S₉), in a periodic cell of 13.08 by 13.08 Å at 120° (1.48 nm²) that is 30 Å high.", "dft": "Plane-wave PAW DFT, with a cutoff of 540 eV (around which the plane waves fade out), a 2×2 mesh of k-points shifted from Γ by 0.5 and 0.5 of a step, Gaussian smearing of 0.2 eV and a dipole correction. Each gas is one molecule in a box, at the same cutoff. Structures were converged on r²SCAN+rVV10's own forces, to 0.03 eV/Å unless a doubt says otherwise, by our optimiser, in which a learned potential only chooses the next point. Each energy is then a single point with a search for lower electronic states, magnetic ones included. The values in optB88-vdW, rev-vdW-DF2 and RPBE are such single points on r²SCAN+rVV10's structures, and not those methods' own minima or saddles. RPBE has no dispersion term, so can put a state that dispersion binds, as it does a large adsorbed molecule, far too high.", "search_for_poses": "The bound state is the lowest unreacted one that the searches for reactions met, so only places near the reacting sites were tried.", "search_for_reactions": "The sorts of reaction were chosen by rule, from the molecule's groups and the face's sites. Each was searched with the potential PET-MAD (PET-MAD-S 1.6, learned from r²SCAN without spin), with D3(BJ) added, from many docked starts at a few sites of each kind, by climbing from half-made bonds and by driving them. DFT followed the likeliest paths of the likeliest sorts, going by their tops and by how firmly their products are held. A product is its own path's, and a lower one may lie at another site. A saddle has a negative curvature in DFT, and was followed down on both sides. No barrier was searched for between the gas, the bound state and a path's own start. A lower path, or another reaction altogether, may exist.", "warnings": "The optimiser's points go through the program's interface for dynamics, which can warn of a trajectory's energy whenever the search jumps to an unrelated structure. A real change of electronic state at a given structure shows against its single point, and is then listed as a doubt.", "states": "All of these are r²SCAN+rVV10's, unless a key names another method. An atom's number is its place in the cell, and a bonded neighbour is any atom within about 1.3 times the sum of the covalent radii, which at a saddle can be a mere contact. Energies count from the surface before the step, with any arriving gas far away. An imaginary wavenumber is from DFT's curvature along a direction that the optimiser's model gave, so its size is a lower limit. Where a molecule has no bound empty level, its LUMO is a state of its box. The dipole is the whole cell's, and is positive where its positive end is on top. Lists of vibrations hold the other atoms still, and so can give a smaller imaginary one. Positions are those of the molecule and the atoms that hold it, with the vacuum along +z."}, "known_errors": ["This method's transition states missed our check against measurements: r²SCAN+rVV10 put 18 of 19, mostly of small molecules on silicon and metals, lower against the gas than experiments do, and was off by 0.38 eV on average (76% of their mean size, or 3.7 decades in a rate at 250 °C), and rev-vdW-DF2 by 0.30 eV (59%). A second check judged r²SCAN+rVV10's mean errors by pass marks that we fixed beforehand. Its measurements are mostly of small molecules, and its desorptions mostly of weakly bound ones, near 200 K. The 55 free-energy barriers to desorption from metals were 22% off, mostly too high, which passes, but is no better than guessing one value for all (rev-vdW-DF2 was 30% off, mostly too low, and misses). Without Au and Ag r²SCAN+rVV10's error is 32%, which would miss. The 31 on bare oxides and graphite were 18% off, which passes (rev-vdW-DF2 was 29% off, and misses). The 20 prefactors of desorption were 1.5 decades off, mostly too high, which only just passes, but is no better than guessing one value for all. The 16 free-energy barriers to a first reaction on metals were 26% off, mostly too low, which misses (rev-vdW-DF2 was 26% off, mostly too low, and misses). The 14 free-energy barriers to a layer's decomposition on metals were 51% off, mostly too high, which misses, and is no better than guessing one value for all (rev-vdW-DF2 was 50% off, and misses). The worst was four times too high, in a perfect layer that left its fragments no free site, and 3 more layers gave no value. The 10 chances that a precursor reacts at a collision were 4.2 decades off, too high in 8, which misses, and is no better than guessing one value for all (rev-vdW-DF2 was 4.0 decades off, too high in 8, and misses). About half of those references are our estimates from the dose that saturates a face, whereas the calculation is for its best site. The 12 chances that H₂ or CH₄ reacts at a collision with a metal were 1.6 decades off, too high in 12, which passes (rev-vdW-DF2 was 1.0 decades off, too high in 10, and passes). The 43 full layers' densities were 27% off, which misses. On metals the outcome was right for 42 of 43 molecules that react on heating, and 18 of 27 that leave whole, which misses. Another 5 of its slowest cases hadn't ended. No rate was checked for a precursor of Mo, Ru or Hf, on a native oxide, or for any precursor on a layer.", "Outside the rates, energies are electronic ones, extrapolated to no smearing, with no zero-point, thermal or entropy terms and no spin–orbit coupling. They hold for this slab and coverage, and the slab's size wasn't varied for this case.", "The layer is one small, perfect patch, and its neighbours' rearranging adds noise to every energy. A molecule beside a gap, a step or an earlier loss may go much sooner. One that has made further bonds to the face or to its neighbours, which this layer leaves out, may go much later.", "These are calculated steps on ideal slabs, and no forecast of whether or where a film grows, even where the methods agree. A rule that we built on such steps called 22 of 50 published cases of selective deposition rightly (44%), where always saying “no selectivity” gets 25."], "reactions": [{"sort": "the group's replacement by the co-reactant", "equation": "C₄H₉S* + H₂O → BuSH + OH*", "reacting_bonds": {"where_the_path's_search_began": "at a Cu atom bonded to nine Cu and one S, for the third molecule that was tried", "bonds_to_form": ["H236–S183"], "bonds_to_break": ["O235–H236"], "pairs_that_the_search_drew_together": ["O235–Cu87"], "bonds_free_to_break_or_stay": ["S183–Cu87", "S183–Cu91", "S183–Cu92"]}, "outcome": "One saddle was found on the path. The product has a lower form, which a learned potential found and DFT relaxed, and the way to it wasn't calculated.", "doubts": ["Some of these results are doubtful; see the notes after them."], "values": [{"quantity": "energy of the highest saddle, from the reactants apart", "eV": {"r²SCAN+rVV10": 0.93, "optB88-vdW": 0.87, "rev-vdW-DF2": 0.96, "RPBE": 1.86}, "agreement": "The slab's 3 methods with dispersion agree on the sign, and span 0.09 eV, or 10% of r²SCAN+rVV10's value. RPBE, without dispersion, has the same sign as r²SCAN+rVV10."}, {"quantity": "largest rise to a saddle on the path itself", "definition": "The energy of the saddle less that of the adsorbed complex. The path itself starts 0.56 eV above the latter, and no barrier between those two was calculated.", "eV": {"r²SCAN+rVV10": 0.83, "optB88-vdW": 0.72, "rev-vdW-DF2": 0.75, "RPBE": 0.8}, "agreement": "The slab's 3 methods with dispersion span 0.11 eV, or 13% of r²SCAN+rVV10's value."}, {"quantity": "reaction energy with all the products on the surface, from the reactants apart", "eV": {"r²SCAN+rVV10": 0.85, "optB88-vdW": 0.78, "rev-vdW-DF2": 0.9, "RPBE": 1.81}, "agreement": "The slab's 3 methods with dispersion agree on the sign, and span 0.12 eV, or 14% of r²SCAN+rVV10's value. RPBE, without dispersion, has the same sign as r²SCAN+rVV10."}, {"quantity": "reaction energy with the by-product in the gas, from the reactants apart", "eV": {"r²SCAN+rVV10": 1.75, "optB88-vdW": 1.76, "rev-vdW-DF2": 1.65, "RPBE": 0.24}, "agreement": "The slab's 3 methods with dispersion agree on the sign, and span 0.11 eV, or 6% of r²SCAN+rVV10's value. RPBE, without dispersion, has the same sign as r²SCAN+rVV10."}, {"quantity": "the same, with the product in its settled form", "eV": {"r²SCAN+rVV10": 1.51, "optB88-vdW": 1.52, "rev-vdW-DF2": 1.42, "RPBE": 0.15}, "agreement": "The slab's 3 methods with dispersion agree on the sign, and span 0.10 eV, or 7% of r²SCAN+rVV10's value. RPBE, without dispersion, has the same sign as r²SCAN+rVV10."}, {"quantity": "desorption energy of the by-product, which includes the surface's relaxation afterwards, with no barrier searched for", "eV": {"r²SCAN+rVV10": 0.89, "optB88-vdW": 0.98, "rev-vdW-DF2": 0.75, "RPBE": -1.57}, "agreement": "The slab's 3 methods with dispersion agree on the sign, and span 0.23 eV, or 26% of r²SCAN+rVV10's value. RPBE, without dispersion, has the opposite sign to r²SCAN+rVV10."}], "states": [{"state": "the path's start", "is": "a minimum", "energy_eV": 0.65, "lengths_Å": {"H236–S183": 2.04, "O235–H236": 0.99, "O235–Cu87": 2.6, "S183–Cu87": 3.27, "S183–Cu91": 2.48, "S183–Cu92": 2.32}, "other_bonds_since_the_reactants": "Cu86–O235 and Cu98–S155 formed, and Cu86–S155 parted"}, {"state": "the saddle", "is": "a saddle", "energy_eV": 0.93, "lengths_Å": {"H236–S183": 1.48, "O235–H236": 1.41, "O235–Cu87": 2.03, "S183–Cu87": 3.41, "S183–Cu91": 3.05, "S183–Cu92": 2.39}, "angles_deg": {"O235–H236–S183": 157, "Cu87–S183–H236": 46, "Cu91–S183–H236": 54, "Cu92–S183–H236": 90}, "imaginary_wavenumber_per_cm": 454, "bonded_neighbours_Å": {"Cu87": "O235 2.03, 9 Cu at 2.41 to 2.56", "Cu91": "9 Cu at 2.40 to 2.56", "Cu92": "S183 2.39, 9 Cu at 2.47 to 2.59", "S183": "H236 1.48, C182 1.83, Cu92 2.39", "O235": "H237 0.97, Cu87 2.03, Cu86 2.05", "H236": "S183 1.48"}, "bader_charges_e": {"Cu87": 0.18, "Cu91": 0.06, "Cu92": 0.12, "S183": -0.3, "O235": -1.18, "H236": 0.33}, "work_function_eV": 3.02, "dipole_e_Å": 1.57, "other_bonds_since_the_reactants": "Cu86–O235 formed, and Cu86–S155 parted"}, {"state": "the path's end", "is": "a minimum", "energy_eV": 0.85, "lengths_Å": {"H236–S183": 1.36, "O235–H236": 2.15, "O235–Cu87": 1.97, "S183–Cu87": 3.55, "S183–Cu91": 3.19, "S183–Cu92": 2.42}, "bonded_neighbours_Å": {"Cu87": "O235 1.97, 9 Cu at 2.42 to 2.57", "Cu91": "9 Cu at 2.41 to 2.55", "Cu92": "S183 2.42, 9 Cu at 2.46 to 2.57", "S183": "H236 1.36, C182 1.82, Cu92 2.42", "O235": "H237 0.97, Cu87 1.97, Cu86 2.00", "H236": "S183 1.36"}, "bader_charges_e": {"Cu87": 0.2, "Cu91": 0.07, "Cu92": 0.11, "S183": -0.01, "O235": -1.18, "H236": 0.03}, "work_function_eV": 2.97, "dipole_e_Å": 1.61, "other_bonds_since_the_reactants": "Cu86–O235 formed, and Cu86–S155 parted"}, {"state": "the surface after the step", "is": "a minimum", "lengths_Å": {"O235–Cu87": 1.99}, "bonded_neighbours_Å": {"Cu87": "O235 1.99, 9 Cu at 2.45 to 2.58", "Cu91": "O235 2.00, 9 Cu at 2.45 to 2.58", "Cu92": "9 Cu at 2.45 to 2.53, S211 2.69", "O235": "H237 0.96, Cu87 1.99, Cu91 2.00, Cu86 2.10"}, "bader_charges_e": {"Cu87": 0.21, "Cu91": 0.2, "Cu92": 0.07, "O235": -1.2}, "work_function_eV": 3.05, "dipole_e_Å": 1.55, "other_bonds_since_the_reactants": "Cu86–O235, Cu91–O235 and Cu92–S211 formed, and Cu86–S155 and Cu98–S211 parted"}, {"state": "the leaving gas", "is": "a molecule of C₄H₁₀S", "lengths_Å": {"H236–S183": 1.34}, "bonded_neighbours_Å": {"S183": "H236 1.34, C182 1.82", "H236": "S183 1.34"}, "bader_charges_e": {"S183": 0.0, "H236": -0.06}, "homo_lumo_gap_eV": {"r²SCAN+rVV10": 5.43}}, {"state": "the settled product", "bonded_neighbours_Å": {"Cu87": "O235 2.03, 9 Cu at 2.46 to 2.60", "Cu91": "O235 2.03, 9 Cu at 2.45 to 2.60", "Cu92": "O235 2.02, 9 Cu at 2.45 to 2.58", "O235": "H237 0.96, Cu92 2.02, Cu91 2.03, Cu87 2.03"}, "bader_charges_e": {"Cu87": 0.21, "Cu91": 0.21, "Cu92": 0.22, "O235": -1.21}, "work_function_eV": 3.1, "dipole_e_Å": 1.51}], "vibrations_at_its_top": {"method": "r²SCAN+rVV10, harmonic, with imaginary wavenumbers written as negative", "moving_atoms": "C4H11OS", "zero_point_energy_less_the_reactants_eV": -0.02, "wavenumbers_per_cm": [3580, 3113, 3089, 3073, 3053, 3047, 3021, 3007, 3002, 2989, 1494, 1486, 1478, 1461, 1444, 1438, 1395, 1378, 1324, 1315, 1287, 1247, 1206, 1125, 1097, 1073, 1064, 1011, 921, 869, 822, 762, 744, 665, 650, 588, 473, 368, 330, 296, 250, 237, 168, 144, 118, 117, 114, 94, 77, 61, -462]}, "positions_Å": {"the saddle": "Cu86 0.73 1.27 12.20; Cu87 2.92 2.51 12.06; Cu91 2.92 -0.05 12.00; Cu92 5.07 1.22 12.26; C179 3.60 1.33 19.17; C180 4.42 1.47 17.89; C181 3.66 2.14 16.76; C182 4.46 2.27 15.47; S183 4.46 0.71 14.51; H184 3.23 2.31 19.50; H185 2.73 0.69 19.01; H186 4.19 0.90 19.98; H187 4.77 0.48 17.56; H188 5.33 2.05 18.10; H189 2.73 1.59 16.56; H190 3.36 3.14 17.09; H191 5.50 2.53 15.65; H192 4.04 3.03 14.81; O235 1.98 1.82 13.73; H236 3.05 1.04 14.22; H237 1.76 2.63 14.21", "the surface after the step": "Cu86 0.70 1.25 12.19; Cu87 2.93 2.54 12.13; Cu91 2.93 -0.04 12.13; Cu92 5.09 1.25 12.06; O235 2.33 1.25 13.53; H237 2.57 1.26 14.46"}, "notes_on_the_results": {"doubts": ["The path's start lies 0.65 eV above the reactants apart. No path up to it was converged, so a higher saddle may lie there."]}}], "notes_on_the_results": {"doubts": ["No bound state of the whole molecule was found."]}, "run_times": ["r²SCAN+rVV10 relaxation, with the learned potential PET-MAD choosing the steps, 6 runs (222 to 237 atoms): 264 to 715 s each on 16 vCPUs (AMD EPYC).", "r²SCAN+rVV10 single point, with a search for lower electronic states, 9 runs (222 to 237 atoms): 1,204 to 2,917 s each on 16 vCPUs (AMD EPYC, Intel Xeon).", "r²SCAN+rVV10 relaxation of a molecule in the DFT code, with the learned potential PET-MAD choosing the steps, 2 runs (3 to 15 atoms): 14 to 24 s each on 8 vCPUs (AMD EPYC).", "r²SCAN+rVV10 single point of a molecule in the DFT code, with a search for lower electronic states, 2 runs (3 to 15 atoms): 15 to 41 s each on 8 vCPUs (AMD EPYC, Intel Xeon).", "search for the step's paths with the learned potential PET-MAD and D3(BJ) (237 atoms): 14,898 s on 32 vCPUs (AMD EPYC).", "r²SCAN+rVV10 search for saddles and their ends in the DFT code, with the learned potential PET-MAD choosing the steps (237 atoms): 2,106 s on 16 vCPUs (AMD EPYC).", "anneals by molecular dynamics, and relaxations with a learned potential, and not DFT (222 atoms): 75 s on one shared H100.", "rev-vdW-DF2 single point, with a search for lower electronic states, 2 runs (222 to 234 atoms): 854 to 2,042 s each on 16 vCPUs (AMD EPYC, Intel Xeon).", "optB88-vdW single point, with a search for lower electronic states, 2 runs (222 to 234 atoms): 1,066 to 1,674 s each on 16 vCPUs (AMD EPYC, Intel Xeon).", "RPBE single point, with a search for lower electronic states, 2 runs (222 to 234 atoms): 718 to 724 s each on 16 vCPUs (AMD EPYC).", "rev-vdW-DF2 single point of a molecule in the DFT code, with a search for lower electronic states, 2 runs (3 to 15 atoms): 9 to 25 s each on 8 vCPUs (AMD EPYC).", "optB88-vdW single point of a molecule in the DFT code, with a search for lower electronic states, 2 runs (3 to 15 atoms): 16 to 24 s each on 8 vCPUs (AMD EPYC).", "RPBE single point of a molecule in the DFT code, with a search for lower electronic states, 2 runs (3 to 15 atoms): 6 to 15 s each on 8 vCPUs (AMD EPYC).", "rev-vdW-DF2 single points on 4 structures in the DFT code, with a search for lower electronic states (237 atoms): 3,400 s on 16 vCPUs (AMD EPYC).", "optB88-vdW single points on 4 structures in the DFT code, with a search for lower electronic states (237 atoms): 3,488 s on 16 vCPUs (AMD EPYC).", "RPBE single points on 4 structures in the DFT code, with a search for lower electronic states (237 atoms): 11,109 s on 16 vCPUs (Intel Xeon).", "r²SCAN+rVV10 force constants by finite differences in the DFT code, 6 runs (222 to 237 atoms): 817 to 5,955 s each on 16 vCPUs (AMD EPYC, Intel Xeon).", "r²SCAN+rVV10 force constants by finite differences in the DFT code, 2 runs (3 to 15 atoms): 57 to 1,072 s each on 8 vCPUs (AMD EPYC, Intel Xeon)."]}